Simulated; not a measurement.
{"formula": "CaCuScS3", "space_group": "P2_1/m", "property": "orbital make-up of the electronic states", "method": {"name": "r²SCAN, with Löwdin's projections of the states", "program": "our DFT code", "known_error": "In our tests on 61 crystals, our DFT code and VASP agreed within 0.05 eV on a centre and 1 point on a share nine times in ten, but another choice of orbitals often changes a share by 10 to 60% of itself, and typically moves a centre by 0.1 eV, or by 0.3 for an early metal's d and 0.7 for a metal's p."}, "notes": ["Our DFT code projects the states on free atoms' orbitals, made orthogonal by Löwdin's method, and our own script averages over energy, so counts and shares are approximate.", "A shell's centre is the mean energy of the middle 80% of its filled states, over all its element's atoms, and its marks are the means around their 10% and 90% points. Its count includes its share of the bonds, so a formally empty shell has one too.", "Energies are from the valence-band top, and states are counted down to −12 eV, or −17 for Sc 3d and S 3p. A shell may have gaps between its marks, so its centre is a mean and needn't be a level. Weight in a distant band can pull a mark far out, and the centre too.", "The shares of the highest filled and the lowest empty state are means over any states that are degenerate with them. Those within 0.3 eV can differ, since a flatter band nearby can outweigh that state.", "The rest of the states lies in shells that aren't named, such as most elements' outer s, or in no orbital, as between the atoms. Most metals' empty p shells aren't projected on, so their neighbours' counts and shares take in part of that weight.", "The empty d shell of Ca is projected on for the shares, and not for the counts.", "The d shells of Ca and Sc are wide enough to take in part of the neighbours' states, so their weight in the filled states can be too high.", "The remaining notes are on the crystal's structure and ground state.", "r²SCAN puts Cu's and Ag's filled d levels too high, so such a compound's gap is typically 0.6 to 1.1 eV too narrow, and can close."], "caution": "The crystal's structure or ground state is in some doubt; see the notes after the results.", "values": {"filled_shells": {"Cu 3d": {"electrons_per_atom": 9.7, "centre_eV": -2.41, "lower_mark_eV": -4.2, "upper_mark_eV": -1.0}, "Sc 3d": {"electrons_per_atom": 1.7, "centre_eV": null, "lower_mark_eV": null, "upper_mark_eV": -1.4}, "S 3p": {"electrons_per_atom": 5.0, "centre_eV": -3.47, "lower_mark_eV": -5.2, "upper_mark_eV": -1.3}}, "shares_within_0.3_eV_of_the_valence_band_top_percent": {"S 3p": 48, "Cu 3d": 44, "Sc 3d": 4, "Ca 3d": 3, "the rest": 2}, "shares_within_0.3_eV_of_the_conduction_band_bottom_percent": {"Sc 3d": 66, "Ca 3d": 19, "S 3p": 6, "Cu 3d": 2, "the rest": 7}, "shares_of_the_highest_filled_state_percent": {"S 3p": 52, "Cu 3d": 41, "Sc 3d": 3, "Ca 3d": 3, "the rest": 1}, "shares_of_the_lowest_empty_state_percent": {"Sc 3d": 65, "Ca 3d": 22, "S 3p": 4, "Cu 3d": 1, "the rest": 7}}, "structure": {"cell": {"a": 7.708, "b": 3.739, "c": 8.368, "beta": 104.06}, "sites": [["Ca", "2e", 0.1949, 0.25, 0.2409], ["Cu", "2e", 0.0871, 0.25, 0.5878], ["Sc", "2e", 0.6738, 0.25, 0.1661], ["S", "2e", 0.1019, 0.25, 0.8641], ["S", "2e", 0.5628, 0.25, 0.843], ["S", "2e", 0.764, 0.25, 0.482]], "relaxed_in": "r²SCAN", "starting_structure": "a calculated one from the Open Quantum Materials Database"}, "ground_state": {"method": "r²SCAN", "program": "our DFT code", "energy_above_hull_meV_per_atom": 5, "magnetic_order": "none"}, "notes_on_the_results": {"notes": ["Part of Sc 3d lies far down, among the s bands, which pull its lower mark down to −10.0 eV, and can pull its centre too, which comes out at −3.67 eV, so neither is given as a value.", "The remaining notes are on the crystal's structure and ground state.", "The crystal's relaxation moved far from the starting structure."]}, "run_times": {"this_property": ["Our DFT code, r²SCAN single point with density of states, 2 runs (12 atoms, 128 k-points, 840-point k-mesh for the density of states): 31 to 66 s each on 16 vCPUs (Intel Xeon).", "Of these, the runs added for the analysis of the shells (methods run: r²SCAN) used 8.3 vCPU-minutes.", "Of these, the runs added for the analysis of the band edges (methods run: r²SCAN) used 18 vCPU-minutes.", "A calculation may also rest on runs that weren't added for it."]}}